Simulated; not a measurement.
{"formula": "Ti2Cr4Al3C3", "space_group": "C2/c", "property": "altermagnetism and spin splitting", "method": {"name": "r²SCAN", "program": "dft", "known_error": "Its classing of a given order agreed with a second analysis for all 137 antiferromagnets in our tests, so it is as sure as the calculated order and structure."}, "notes": ["The remaining notes are on the crystal's structure and ground state.", "r²SCAN puts the magnetic metals Cr, Fe and Co too low in energy beside many of their compounds, so one that has been made can seem unstable, most of all where that element is among its competing phases.", "r²SCAN can give a metal moments that are too large, or that the real one lacks, and can choose the wrong order."], "structure": {"cell": {"a": 8.795, "b": 5.08, "c": 13.211, "beta": 102.93}, "sites": [["Ti", "8f", 0.05, 0.0823, 0.9037], ["Cr", "8f", 0.1098, 0.414, 0.08], ["Cr", "8f", 0.2245, 0.4173, 0.42], ["Al", "4e", 0, 0.523, 0.25], ["Al", "8f", 0.1967, 0.1126, 0.2502], ["C", "4c", 0.25, 0.25, 0], ["C", "8f", 0.0843, 0.2526, 0.5]], "relaxed_in": "r²SCAN", "starting_structure": "a calculated one from the Open Quantum Materials Database"}, "values": {"is_altermagnet": false, "largest_spin_moment_within_a_sphere_μB": 1.31, "best_other_order_less_best_altermagnet_meV_per_magnetic_atom": -91}, "ground_state": {"method": "r²SCAN", "program": "dft", "energy_above_hull_meV_per_atom": 68, "magnetic_order": "antiferromagnetic"}, "notes_on_the_results": {"notes": ["In the calculated order, spins are opposed in all of the Cr1–Cr1 pairs at 2.67 Å and in all of the Cr2–Cr2 pairs at 2.67 Å. An element's sites are numbered as they come in the structure. The real crystal's pattern can be another.", "It isn't an altermagnet, since an inversion takes one spin's atoms to the other's, which makes the two spins' bands the same at every k-point. Of the orders that were searched, the best altermagnet lies 91 meV per Cr higher. That compares the best order of each sort on the structure and k-points of the search's rougher runs, and so leaves out what each gains by relaxing."]}}